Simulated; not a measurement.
{"formula": "HfSnO4", "space_group": "Cmmm", "property": "point defect", "of": {"defect": "F on O's site", "site": ["O", "4h", 0.1957, 0, 0.5]}, "method": {"name": "r²SCAN supercell at one k-point, searched from several starting structures in PBEsol, corrected for its size, and set against HSE06's band edges", "program": "VASP 6.6.1, with our DFT code for the band edges and the permittivity, and pydefect 0.10.1 for the correction", "known_error": "Twenty donors' levels were 0.15 eV from measured ones on average, but the seven deeper than 0.1 eV were 0.4 off and the worst 1.4; formation energies were 0.5 eV off for Schottky and Frenkel pairs, nearly all in halides, and a like calculation of neutral oxygen vacancies was 0.8 eV off."}, "notes": ["Charges from +1 to −1 were calculated, in a supercell of 72 atoms whose images lie 9.6 Å apart. There, at one mean-value k-point, away from Γ, VASP relaxed twelve defect structures with PBEsol, and then, with r²SCAN, the best at each charge that the defect held. A relaxation stops, often at its first step in the second functional, once it is predicted to gain under 4 meV more in the first or 8 meV in the second, and that gain is counted. One that runs out of steps may have up to 50 meV left. The size correction (after Kumagai and Oba) uses a static permittivity of 14.2 to 17.7 by axis. Of two sites it is on the one that is lowest at a charge of +1, by 0.03 eV in PBEsol. Its other charges were started only there, and on another site its levels may differ.", "The remaining notes are on the crystal's structure and ground state.", "The gap in r²SCAN is typically 20 to 30% too narrow, by our tests."], "caution": "Some of these results are doubtful; see the notes after them.", "structure": {"cell": {"a": 6.779, "b": 6.831, "c": 3.201}, "sites": [["Hf", "2a", 0, 0, 0], ["Sn", "2c", 0.5, 0, 0.5], ["O", "4h", 0.1957, 0, 0.5], ["O", "4i", 0, 0.3062, 0]], "relaxed_in": "r²SCAN", "starting_structure": "a calculated one, made by putting other elements into a structure from the Materials Project or the Crystallography Open Database and relaxing it with the learned potential PET-OMat"}, "values": {"host_band_gap_eV": 4.12, "stable_charges": [1, 0], "further_charges_may_be_stable": true, "transition_levels": [{"charges": "+1/0", "above_valence_band_eV": null, "below_conduction_band_eV": null}], "formation_energy_with_fermi_level_at_valence_band_top_eV": {"+1": -2.57, "0": null, "-1": 6.03}, "formation_energy_with_fermi_level_in_mid_gap_eV": -0.51, "growth_for_these_energies": {"favours_the_defect": "most", "chemical_potentials_from_elements_at_0_K_eV": {"F": -3.63, "O": -2.8}, "in_equilibrium_with": ["the phases into which the crystal would decompose, in its place", "elemental Sn", "solid HfO₂ from the Materials Project", "solid SnO₂ from the Materials Project", "solid HfSnF₆ (structure by analogy)"]}, "unpaired_electrons": {"+1": 0, "0": 1}}, "ground_state": {"method": "r²SCAN", "program": "our DFT code", "energy_above_hull_meV_per_atom": 26, "magnetic_order": "none"}, "notes_on_the_results": {"notes": ["Aligned by the mean electrostatic potential, HSE06's valence-band top lies 0.79 eV below r²SCAN's, and its conduction-band bottom 0.29 eV above r²SCAN's, whose gap is 3.04 eV with the supercell's settings. These values leave out spin–orbit coupling, which hardly changes the ground state's gap. Unless it is said below, a deep level stays put while those edges move, so its depth changes by that edge's shift.", "It isn't known whether the defect can turn negative.", "At a charge of +1, it has 1 Sn at 2.20 Å, 2 Hf at 2.21 Å and 1 O at 2.61 Å, where O had 1 Sn at 2.06 Å, 2 Hf at 2.08 Å and 1 O at 2.65 Å. At a charge of 0 the defect has the localised electron. 39% of its orbital is on one Sn, with 32% in all on four O nearby. The Sn's 5 bonds to O, of 2.00 to 2.06 Å, lengthen by between 0.04 and 0.13 Å, and its bond to F, of 2.20 Å, lengthens by 0.14 Å.", "These energies put the crystal 26 meV per atom above its competing phases of other formulas, which is within the functional's error, so it is taken as level with them, which narrows the chemical potentials' range or fixes them.", "At a charge of −1 the extra electrons spread widely from each of the search's usual starting structures that settled in PBEsol, whose conduction band lies too low. So four distorted starting structures were relaxed again at a k-point where that band lies 0.75 eV higher. The lowest structure that kept those electrons localised was relaxed in r²SCAN at the usual k-point, and kept them there too.", "These further numbers aren't settled. The distortion that traps the electron costs 1.19 eV, so that its light would peak at 2.87 eV.", "At a charge of 0 the electron is loosely trapped. In our tests such ones came out up to 1.1 eV deeper than in HSE06, so that charge's energy and levels aren't settled.", "These numbers aren't settled, and are only for information. With the Fermi level at the valence-band top, the formation energy came out at 1.49 eV at a charge of 0. A localised carrier's energy is from an orbital of the distorted cell without it, and moves with its band edge from r²SCAN to HSE06. Counted from the valence-band top, the runs put the level (+1/0) at 4.06 eV.", "F₂ and O₂ are taken as no richer than at 1000 K and 1 bar, and all else is at 0 K. With the Fermi level less than 2.57 eV above the valence-band top its energy is below zero, so it would form until it had pushed the Fermi level back.", "Only the nearest neighbours are listed, so longer bonds may be left out. HSE06 often makes so wide a gap too narrow, by a few tenths of an eV or, in the widest, by over 2 eV, so levels may lie further from one edge or both than is given, and one just inside the true gap may be missed. The edges' error also passes into the formation energies of charged states, and of those with a shallow or localised carrier."]}, "run_times": {"this_property": ["Our DFT code, r²SCAN single point (6 atoms, 128 k-points): 15 s on 4 vCPUs (AMD EPYC 7R43).", "Our DFT code, HSE06 single point (6 atoms, 64 k-points): 5 s on 16 vCPUs (AMD EPYC).", "Our DFT code, r²SCAN single point with band energies (6 atoms, 250 k-points, bands at 4 k-points): 7 s on 4 vCPUs (Intel Xeon Platinum 8488C).", "Our DFT code, r²SCAN DFPT Γ-point phonons, permittivity and Born charges with their ground state (6 atoms, 128 k-points, further k-points of its own for the field's response): 26 s on 4 vCPUs (Intel Xeon 6975P-C).", "pydefect, finite-size charge corrections, 15 runs: 2 to 3 s each on 4 vCPUs, summing to 39 s.", "Its runs, timed or not, include those on the perfect crystal, and any on an element, but not those behind its hull of competing phases."]}}